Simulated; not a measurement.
{"material": "amorphous SiO₂/largely crystalline HfO₂ with an oxide layer of 75% Zr and 25% Ta", "family": "dipole layers between amorphous silica and largely crystalline hafnia", "design": {"dopant": "Zr", "codopant": "Ta", "share": 25}, "added_cations_1e14_per_cm2": {"Ta": 1.81, "Zr": 5.44}, "method": "Learned potentials made this structure. NEP89 quenched the two films, and PET-MAD relaxed them, and then, with every mass set to 25 u, melted the middle of the stack at 5000 K, held it at 3200 K for 4.5 ps, cooled it to 1400 K in 9 ps and then to 100 K, and relaxed it. r²SCAN at 500 eV (PAW, Γ point, dipole correction) then relaxed it for up to 12 steps, towards 0.12 eV/Å. Atoms tagged 0 stayed where the potentials put them, and those tagged 2 moved as one body. The undoped stacks' and crystalline oxides' values were calculated beforehand in the DFT code, with the same PAW files. A threshold shift is the vacuum step of a blank, which is the same stack with a layer of HfO₂, less this stack's.", "check_against_measurements": "This method missed its check: for six elements, differences between mean shifts were 0.32 V off, where 0.25 was allowed and predicting no change gives 0.44. That supports a large change's direction, and not its size. The other quantities are unchecked. No measured shift was compared for Zr.", "limits": "There is no silicon channel, gate metal or fixed charge, and the layer was put at the interface by hand. The potentials have no explicit long-range electrostatics. PET-MAD's energies favour large dipoles more than r²SCAN's do, so it probably exaggerates differences between layers. The slab's free faces can set its gap. The melt's height is fixed by an assumed volume for each oxide, which the added thickness mostly repeats.", "note": "This is one small glass. Its step scatters from glass to glass by 0.6 to 1.2 V, depending on the layer, so only the mean of many is a prediction. A state's shares are as the DFT code divides it among the atoms, and another division would give other shares.", "zero_of_the_shifts": "The blank only adds HfO₂ to HfO₂, which should shift nothing, yet its vacuum step lies 0.26 ± 0.05 V from that of the stack with no layer, for an unknown cause. So the zero of these shifts is unsure by about that much, and those from the blank were mostly more negative than the measured ones. This layer's mean shift is negative from the blank and positive from the stack with no layer, so the calculation doesn't show which way it moves a threshold.", "threshold_shift_of_all_cells_V": {"mean": -0.126, "standard_error": 0.059, "cells": 127, "mean_from_the_stack_with_no_layer": 0.139}, "r2SCAN": {"vacuum_step_hafnia_less_silica_eV": -1.723, "slab_gap_eV": 3.492, "highest_filled_state_shares": {"O": 0.94, "Si": 0.01, "Hf": 0.03, "Zr": 0.01, "Ta": 0.01}, "lowest_empty_state_shares": {"O": 0.34, "Si": 0.0, "Hf": 0.07, "Zr": 0.14, "Ta": 0.45}, "threshold_shift_V": 0.372, "largest_force_left_eV_per_angstrom": 0.639, "dopants": {"Ta": {"effective_coordination_number": 5.69, "oxygen_bond_angstrom": 1.974, "share_of_its_oxygens_on_Si": 0.25, "share_of_its_oxygens_on_Hf": 0.58}, "Zr": {"effective_coordination_number": 5.25, "oxygen_bond_angstrom": 2.072, "share_of_its_oxygens_on_Si": 0.27, "share_of_its_oxygens_on_Hf": 0.65}}, "Si_O_Si_bridges": 42, "oxygens_on_one_Si": 12, "O_O_bonds": 0}, "structure_from_the_learned_potentials": {"cell_angstrom": [10.5, 10.5, 29.0], "elements": "O O O O Si O O Si O Si O Si O O O O O Si Si O O Si Si Si O Si O O O Si O O O Si Si O O O Si O Si O O Si O Si O O Si O O O O O Si O O O O O O Si O Si Si O O O Si O O Si O O Hf O O O O O Hf O Hf Hf O O O Hf Hf O Hf Hf O O Hf Hf O O O O O O O O O Hf O O Hf Hf O O O O O O O Hf O O O Hf Hf Hf O Hf Hf O O O Hf O O O Hf O O O Hf O Hf O Hf O O Zr Zr O Ta O O Zr O Zr O O O Ta O Zr O O O Zr O O O O O", "tags": "1110101011001110101010100111111101010000011100000000000110011100111100011122121222121121222221111111221212212122121121211121112222122112211121221111111111111111111111111", "positions_angstrom": [[2.524, 6.932, 11.957], [7.422, 7.797, 9.824], [10.19, 2.234, 12.015], [5.884, 2.443, 5.448], [9.815, 1.466, 10.634], [0.564, 1.267, 5.363], [7.112, 2.905, 11.867], [8.22, 1.629, 8.248], [8.992, 6.14, 9.405], [3.994, 7.666, 11.967], [4.979, 0.571, 7.214], [3.121, 4.092, 7.631], [5.308, 0.891, 11.98], [0.355, 8.82, 9.865], [0.455, 9.406, 12.586], [8.508, 2.124, 5.209], [9.159, 7.804, 11.666], [9.2, 8.319, 5.826], [1.472, 8.072, 8.972], [8.0, 7.351, 5.22], [5.874, 1.274, 9.637], [5.835, 0.018, 8.467], [9.285, 8.786, 16.432], [1.862, 1.843, 8.726], [3.276, 1.653, 5.58], [4.29, 7.943, 9.015], [8.618, 2.103, 9.738], [3.486, 4.742, 9.069], [0.232, 5.584, 11.744], [1.658, 5.915, 11.053], [7.628, 5.584, 11.751], [1.492, 6.523, 9.542], [7.012, 6.582, 7.496], [8.3, 6.728, 10.798], [3.934, 6.487, 6.118], [2.908, 8.732, 9.316], [9.583, 1.3, 7.445], [5.411, 6.386, 5.424], [4.66, 1.943, 6.398], [0.157, 7.94, 5.176], [6.974, 6.236, 5.895], [2.868, 0.241, 17.783], [3.04, 2.174, 9.783], [7.34, 4.286, 12.76], [1.915, 0.639, 7.634], [9.534, 1.0, 5.842], [1.792, 3.168, 7.763], [2.84, 7.321, 5.259], [8.152, 7.243, 8.457], [7.395, 0.229, 8.06], [2.162, 9.77, 5.373], [4.149, 7.168, 7.56], [7.429, 4.682, 5.577], [3.195, 5.057, 6.343], [1.643, 8.293, 5.756], [4.867, 3.406, 10.998], [4.61, 7.257, 10.467], [9.048, 9.944, 5.574], [7.467, 2.858, 7.49], [7.739, 8.455, 16.9], [2.304, 4.375, 11.213], [5.861, 2.091, 11.08], [4.41, 3.12, 7.487], [1.981, 0.748, 5.988], [3.462, 3.665, 10.298], [0.626, 1.514, 9.699], [5.433, 9.05, 8.799], [9.534, 10.017, 15.42], [7.337, 3.072, 5.882], [9.196, 7.953, 7.428], [1.437, 8.235, 7.353], [10.072, 9.088, 11.273], [10.058, 7.448, 15.933], [0.462, 8.746, 20.245], [2.178, 0.507, 23.396], [0.426, 6.906, 23.82], [2.18, 8.266, 18.019], [2.182, 9.754, 21.812], [7.44, 0.582, 19.914], [5.679, 9.761, 21.808], [9.178, 0.508, 23.394], [5.679, 7.234, 22.009], [9.369, 10.001, 19.613], [5.678, 0.511, 23.392], [5.738, 6.09, 18.14], [4.558, 9.973, 14.967], [5.678, 1.984, 22.002], [9.14, 4.863, 19.725], [7.43, 8.348, 22.292], [7.429, 4.466, 23.765], [5.678, 5.76, 23.397], [0.43, 3.093, 22.294], [3.93, 4.465, 23.768], [0.306, 3.418, 20.115], [7.356, 2.087, 18.43], [0.18, 2.208, 18.234], [3.826, 9.233, 12.336], [2.39, 5.676, 17.781], [0.633, 0.682, 19.522], [4.996, 1.932, 14.2], [0.429, 4.463, 23.765], [9.179, 7.229, 21.999], [9.054, 0.971, 18.085], [7.432, 6.908, 23.819], [7.647, 8.524, 19.907], [7.43, 3.098, 22.291], [2.179, 7.226, 22.006], [9.948, 8.864, 17.962], [3.928, 8.346, 22.296], [5.656, 4.683, 19.719], [7.429, 9.716, 23.767], [0.427, 9.713, 23.762], [7.399, 3.342, 20.107], [2.179, 1.976, 22.004], [2.103, 3.124, 18.333], [3.816, 8.504, 20.128], [3.927, 6.906, 23.824], [5.412, 3.235, 15.5], [9.18, 1.98, 22.004], [4.198, 7.544, 16.302], [3.92, 3.306, 20.146], [2.121, 4.633, 19.686], [3.928, 3.097, 22.294], [3.295, 9.382, 16.352], [3.713, 2.56, 16.456], [0.522, 6.786, 17.61], [2.178, 5.757, 23.397], [5.678, 4.512, 21.81], [3.928, 1.656, 23.82], [3.93, 9.715, 23.769], [2.188, 9.784, 19.623], [7.428, 1.658, 23.817], [9.176, 9.757, 21.809], [2.34, 0.954, 13.597], [5.666, 10.074, 19.704], [9.18, 4.506, 21.808], [0.429, 1.655, 23.823], [3.873, 5.784, 19.936], [3.954, 1.999, 18.447], [5.573, 8.548, 18.366], [9.178, 5.759, 23.391], [8.749, 4.234, 13.744], [0.43, 8.343, 22.291], [2.181, 4.505, 21.812], [9.049, 3.577, 18.117], [3.914, 7.15, 18.463], [0.118, 3.977, 12.887], [5.704, 0.886, 18.078], [7.212, 7.351, 18.414], [6.146, 4.5, 13.836], [1.472, 3.97, 14.231], [8.605, 4.726, 16.204], [9.275, 10.474, 10.982], [5.29, 6.359, 14.968], [0.236, 5.002, 16.53], [7.377, 5.927, 19.96], [7.355, 3.087, 16.277], [4.118, 0.393, 13.388], [1.75, 9.23, 15.241], [2.059, 3.856, 16.151], [4.908, 7.039, 13.159], [8.833, 6.167, 17.961], [5.59, 3.379, 18.181], [0.657, 10.416, 14.229], [3.922, 0.584, 19.997], [4.122, 4.855, 15.469], [0.76, 2.25, 16.33], [7.133, 5.952, 15.791], [0.419, 5.899, 19.51]]}, "structure_after_r2SCAN": {"cell_angstrom": [10.5, 10.5, 29.0], "elements": "O O O O Si O O Si O Si O Si O O O O O Si Si O O Si Si Si O Si O O O Si O O O Si Si O O O Si O Si O O Si O Si O O Si O O O O O Si O O O O O O Si O Si Si O O O Si O O Si O O Hf O O O O O Hf O Hf Hf O O O Hf Hf O Hf Hf O O Hf Hf O O O O O O O O O Hf O O Hf Hf O O O O O O O Hf O O O Hf Hf Hf O Hf Hf O O O Hf O O O Hf O O O Hf O Hf O Hf O O Zr Zr O Ta O O Zr O Zr O O O Ta O Zr O O O Zr O O O O O", "tags": "1110101011001110101010100111111101010000011100000000000110011100111100011122121222121121222221111111221212212122121121211121112222122112211121221111111111111111111111111", "positions_angstrom": [[2.554, 6.833, 11.856], [7.441, 7.776, 9.841], [10.15, 2.143, 11.951], [5.884, 2.443, 5.448], [9.793, 1.392, 10.564], [0.564, 1.267, 5.363], [7.119, 2.799, 11.709], [8.22, 1.629, 8.248], [9.009, 6.127, 9.38], [4.094, 7.402, 11.828], [4.979, 0.571, 7.214], [3.121, 4.092, 7.631], [4.994, 1.03, 11.855], [0.34, 8.776, 9.826], [0.446, 9.614, 12.435], [8.508, 2.124, 5.209], [9.186, 7.79, 11.667], [9.2, 8.319, 5.826], [1.475, 8.047, 8.959], [8.0, 7.351, 5.22], [5.87, 1.286, 9.589], [5.835, 0.018, 8.467], [9.249, 8.154, 15.962], [1.862, 1.843, 8.726], [3.276, 1.653, 5.58], [4.307, 7.915, 8.995], [8.652, 2.15, 9.701], [3.463, 4.756, 9.059], [0.19, 5.574, 11.695], [1.602, 5.882, 10.97], [7.665, 5.509, 11.713], [1.453, 6.476, 9.466], [7.012, 6.582, 7.496], [8.35, 6.7, 10.791], [3.934, 6.487, 6.118], [2.918, 8.663, 9.359], [9.583, 1.3, 7.445], [5.411, 6.386, 5.424], [4.66, 1.943, 6.398], [0.157, 7.94, 5.176], [6.974, 6.236, 5.895], [2.729, -0.383, 17.378], [3.056, 2.171, 9.764], [7.398, 4.135, 12.615], [1.915, 0.639, 7.634], [9.534, 1.0, 5.842], [1.792, 3.168, 7.763], [2.84, 7.321, 5.259], [8.152, 7.243, 8.457], [7.395, 0.229, 8.06], [2.162, 9.77, 5.373], [4.149, 7.168, 7.56], [7.429, 4.682, 5.577], [3.195, 5.057, 6.343], [1.643, 8.293, 5.756], [4.873, 3.497, 10.936], [4.671, 7.05, 10.325], [9.048, 9.944, 5.574], [7.467, 2.858, 7.49], [7.716, 7.884, 16.485], [2.198, 4.31, 11.14], [5.777, 2.113, 10.994], [4.41, 3.12, 7.487], [1.981, 0.748, 5.988], [3.437, 3.669, 10.27], [0.646, 1.466, 9.696], [5.427, 9.058, 8.834], [9.47, 9.448, 15.048], [7.337, 3.072, 5.882], [9.196, 7.953, 7.428], [1.437, 8.235, 7.353], [10.048, 9.105, 11.217], [9.961, 6.761, 15.475], [0.386, 8.009, 19.767], [2.117, -0.244, 22.909], [0.365, 6.154, 23.333], [2.097, 7.603, 17.64], [2.121, 9.002, 21.325], [7.408, -0.142, 19.45], [5.618, 9.01, 21.321], [9.116, -0.243, 22.907], [5.618, 6.483, 21.522], [9.28, 9.25, 19.123], [5.617, -0.241, 22.906], [5.539, 5.371, 17.705], [4.588, 9.371, 14.809], [5.617, 1.233, 21.516], [9.132, 4.184, 19.275], [7.368, 7.596, 21.805], [7.368, 3.714, 23.278], [5.617, 5.009, 22.91], [0.369, 2.342, 21.807], [3.869, 3.713, 23.282], [0.274, 2.689, 19.66], [7.339, 1.379, 17.98], [0.146, 1.481, 17.739], [4.107, 8.974, 12.151], [2.351, 4.99, 17.342], [0.55, -0.026, 19.069], [5.509, 1.202, 14.268], [0.367, 3.712, 23.278], [9.118, 6.478, 21.512], [9.007, 0.28, 17.615], [7.37, 6.156, 23.332], [7.603, 7.781, 19.363], [7.368, 2.346, 21.804], [2.117, 6.475, 21.519], [9.985, 8.209, 17.46], [3.866, 7.594, 21.809], [5.579, 3.964, 19.235], [7.368, 8.964, 23.28], [0.366, 8.962, 23.276], [7.323, 2.607, 19.627], [2.118, 1.225, 21.517], [2.029, 2.434, 17.836], [3.767, 7.796, 19.681], [3.865, 6.155, 23.337], [5.501, 2.719, 15.359], [9.119, 1.228, 21.517], [3.986, 6.86, 15.933], [3.882, 2.561, 19.644], [2.056, 3.912, 19.233], [3.867, 2.345, 21.807], [3.196, 8.734, 15.976], [3.677, 1.939, 16.037], [0.468, 6.185, 17.196], [2.117, 5.005, 22.91], [5.617, 3.761, 21.323], [3.867, 0.905, 23.333], [3.869, 8.963, 23.282], [2.1, 9.1, 19.187], [7.366, 0.906, 23.33], [9.115, 9.006, 21.322], [2.548, 0.63, 13.637], [5.641, 9.336, 19.222], [9.118, 3.755, 21.321], [0.367, 0.903, 23.336], [3.786, 5.05, 19.535], [3.896, 1.261, 17.994], [5.498, 7.83, 17.87], [9.117, 5.008, 22.904], [8.793, 4.047, 13.592], [0.368, 7.591, 21.804], [2.12, 3.754, 21.326], [9.106, 2.918, 17.695], [3.819, 6.458, 18.08], [0.205, 3.862, 12.71], [5.663, 0.203, 17.656], [7.105, 6.59, 17.811], [6.216, 4.149, 13.736], [1.647, 3.59, 13.905], [8.664, 4.225, 15.833], [9.168, 10.416, 10.802], [5.247, 5.837, 14.734], [0.221, 4.362, 16.104], [7.291, 5.17, 19.375], [7.473, 2.587, 15.922], [4.244, 0.028, 13.32], [1.618, 8.807, 14.94], [2.198, 3.352, 15.786], [4.947, 6.628, 12.969], [8.91, 5.569, 17.6], [5.558, 2.692, 17.625], [0.646, 10.34, 14.279], [3.888, -0.151, 19.54], [4.092, 4.269, 15.175], [0.674, 1.455, 15.775], [7.074, 5.537, 15.782], [0.421, 5.194, 19.082]]}, "run_times": ["melt and quench of 2 cells with the learned potential PET-MAD, 64 runs (169 atoms): 3,575 to 5,745 s each on 4 vCPUs (AMD EPYC).", "r²SCAN relaxation, 128 runs (169 atoms): 101 to 1,097 s each on 16 vCPUs (AMD EPYC, Intel Xeon).", "HSE06 single point, 4 runs (169 atoms): 649 to 826 s each on 16 vCPUs (AMD EPYC, Intel Xeon)."]}